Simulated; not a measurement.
{"material": "Ta(110) on BeO(11−20) (wurtzite structure)", "family": "metal films on oxides and halides", "design": {"metal": "Ta(110)", "substrate": "BeO(11-20)"}, "interface": "Ta(110) on BeO(11−20) (wurtzite structure)", "metal_structure": "bcc", "model": "A clean film on a clean face, at 0 K. It is strained to a common cell with at least six of its atoms to a layer, and never to a smaller one or a multiple of that, even where the two lattices match, so it usually meets the face at many different sites. The work of adhesion is the work to part them, or twice the metal's surface energy if that is less. The contact angle follows from it by the Young–Dupré equation.", "method": "r²SCAN+rVV10 with PAW at 450 eV, in the DFT code. The learned potential PET-MAD searched for the face's reconstruction and the film's placing, and DFT relaxed the lowest that it found, with the ceramic's lower half held and the film's outer layers rigid. There is no dipole correction. Each material's crystal and surface energy, and an insulator's band edges, were calculated once beforehand, and aren't among this design's timed runs.", "check_against_measurements": {"summary": "The work of adhesion was compared with published wetting, mostly read at second hand (Harding 1970, Ogino 1973, Li 1992, Gladkikh 2015, and others). Nearly all is of liquid drops, whose works were divided by 0.78, the median ratio of the liquids' measured tensions to the calculated surface energies. On 46 pairs, changes were 0.73 J/m² off, against 0.84 for predicting none, but changes of substrate alone were no better than predicting none, and Fe, Co and Ni on silica came out about 1 J/m² too low. So the least change is supported only for a change of metal. A single contact angle, fitted to all pairs, does better, at 0.60. Pairs that reacted in the laboratory were left out, though some are allowed here, such as Ti on MgO. The angle was not scored, and the height and the barrier are unchecked. Three pairs that were found later, on Y₂O₃ and BaTiO₃, were missed by 0.4 to 0.6 J/m², and leave those figures nearly as they are. Only 16 of the listed crystals were compared, so the rest are unchecked, as are films of Sb, Bi and compounds.", "properties": {"work of adhesion": {"bar": "missed, with an error in a change of 0.73 J/m² where at most 0.45 was allowed, and 73% of signs right where 80% were needed", "least_change_taken_as_resolved": "0.8 J/m²"}}, "failed": {"a work of adhesion's change between two substrates": "an error in a change of 0.68 J/m², against a bar of 0.45 and 0.60 for predicting no change"}}, "work_of_adhesion_J_per_m2": 1.34, "work_to_part_J_per_m2": 1.34, "work_to_part_before_sides_relax_J_per_m2": 2.11, "work_to_part_by_PET_MAD_J_per_m2": 1.06, "given_back_as_sides_relax_J_per_m2": {"film": 0.16, "ceramic": 0.61}, "contact_angle_degrees": 122, "metal_surface_energy_J_per_m2": 2.86, "ceramic_surface_energy_mean_of_both_faces_J_per_m2": 1.84, "first_layer_above_highest_ceramic_atom_angstrom": 2.08, "first_layer_to_nearest_ceramic_atom": {"Ta–Be": {"least_angstrom": 2.45, "mean_angstrom": 2.66, "film_atoms": 8, "film_atoms_near_the_least": 6, "near_means_within_angstrom": 0.35}, "Ta–O": {"least_angstrom": 2.21, "mean_angstrom": 2.41, "film_atoms": 8, "film_atoms_near_the_least": 8, "near_means_within_angstrom": 0.35}}, "in_the_top_angstrom_of_a_cell_of_the_bare_face": "2 O and 2 Be", "area_angstrom2": 60.9, "film_principal_strains": [-0.0015, -0.0071], "angle_as_laid_between_film_shortest_in_plane_bond_and_face_shortest_repeat_degrees": 54.9, "k_mesh": [6, 2, 1], "electron_barrier_with_HSE06_edges_eV": 4.63, "ceramic_HSE06_gap_on_its_mesh_eV": 9.63, "barrier_range_over_the_middle_atoms_eV": 0.28, "barrier_definition": "The bulk's HSE06 conduction edge, lined up on the electrostatic potential at the slab's middle atoms, less the slab's r²SCAN+rVV10 Fermi level. The range is the span of those atoms' line-ups. That span is between single sites of a thin, relaxed slab, and isn't the mean's error. In 173 test designs the innermost atoms alone moved the mean by at most about 0.25 eV.", "bulk_HSE06_and_r2SCAN_edges_seconds_on_16_CPUs": 11, "structure_relaxed_by_PET_MAD": {"cell_angstrom": [[-4.653, 0.0, 0.0], [0.0, -13.087, 0.0], [0.0, 0.0, 28.166]], "elements": ["Be", "Be", "Be", "O", "O", "O", "Be", "Be", "Be", "O", "O", "O", "Be", "Be", "Be", "Be", "Be", "Be", "O", "O", "O", "O", "O", "O", "Be", "Be", "Be", "O", "O", "O", "Be", "Be", "Be", "O", "O", "O", "Be", "Be", "Be", "Be", "Be", "Be", "O", "O", "O", "O", "O", "O", "Be", "Be", "Be", "Be", "Be", "Be", "O", "O", "O", "O", "O", "O", "Be", "Be", "Be", "O", "O", "O", "Be", "Be", "Be", "O", "O", "O", "Be", "Be", "Be", "Be", "Be", "Be", "O", "O", "O", "O", "O", "O", "Ta", "Ta", "Ta", "Ta", "Ta", "Ta", "Ta", "Ta", "Ta", "Ta", "Ta", "Ta", "Ta", "Ta", "Ta", "Ta", "Ta", "Ta", "Ta", "Ta", "Ta", "Ta", "Ta", "Ta", "Ta", "Ta", "Ta", "Ta", "Ta", "Ta", "Ta", "Ta"], "positions_angstrom": [[-1.718, -6.655, 5.68], [-1.718, -2.292, 5.68], [-1.718, -11.017, 5.68], [-1.571, -8.158, 5.5], [-1.571, -3.795, 5.5], [-1.571, -12.52, 5.5], [-2.934, -4.474, 5.682], [-2.934, -0.111, 5.682], [-2.934, -8.836, 5.682], [-3.082, -5.976, 5.502], [-3.082, -1.614, 5.502], [-3.082, -10.339, 5.502], [-0.76, -4.362, 6.768], [-0.76, -0.0, 6.768], [-0.76, -8.725, 6.768], [-3.893, -6.544, 6.768], [-3.893, -2.181, 6.768], [-3.893, -10.906, 6.768], [-0.779, -6.011, 6.8], [-0.779, -1.648, 6.8], [-0.779, -10.373, 6.8], [-3.874, -8.192, 6.801], [-3.874, -3.83, 6.801], [-3.874, -12.554, 6.801], [-1.554, -6.552, 8.177], [-1.554, -2.189, 8.177], [-1.554, -10.914, 8.177], [-1.545, -8.197, 8.163], [-1.545, -3.835, 8.163], [-1.545, -12.56, 8.163], [-3.098, -4.371, 8.178], [-3.098, -0.008, 8.178], [-3.098, -8.733, 8.178], [-3.108, -6.016, 8.164], [-3.108, -1.654, 8.164], [-3.108, -10.379, 8.164], [-0.776, -4.368, 9.509], [-0.776, -0.005, 9.509], [-0.776, -8.73, 9.509], [-3.878, -6.549, 9.509], [-3.878, -2.186, 9.509], [-3.878, -10.911, 9.509], [-0.776, -6.015, 9.509], [-0.776, -1.653, 9.509], [-0.776, -10.378, 9.509], [-3.878, -8.196, 9.509], [-3.878, -3.834, 9.509], [-3.878, -12.559, 9.509], [-3.092, -4.371, 10.826], [-3.08, -0.009, 10.833], [-3.14, -8.732, 10.834], [-1.574, -6.553, 10.832], [-1.515, -2.189, 10.832], [-1.562, -10.914, 10.825], [-3.121, -6.01, 10.889], [-3.056, -1.646, 10.844], [-3.115, -10.379, 10.886], [-1.598, -8.19, 10.844], [-1.539, -3.834, 10.885], [-1.532, -12.553, 10.889], [-3.93, -6.54, 12.223], [-3.787, -2.173, 12.179], [-3.899, -10.941, 12.211], [-3.995, -8.181, 12.201], [-3.868, -3.806, 12.193], [-3.842, -12.567, 12.235], [-0.756, -4.397, 12.209], [-0.723, 0.002, 12.223], [-0.869, -8.716, 12.181], [-0.81, -6.023, 12.232], [-0.661, -1.637, 12.201], [-0.786, -10.35, 12.193], [-3.076, -4.291, 13.446], [-2.985, -0.061, 13.507], [-3.268, -8.783, 13.468], [-1.667, -6.601, 13.504], [-1.388, -2.24, 13.468], [-1.579, -10.838, 13.446], [-3.14, -5.912, 13.582], [-2.854, -1.646, 13.433], [-3.157, -10.402, 13.569], [-1.804, -8.183, 13.435], [-1.492, -3.856, 13.568], [-1.512, -12.457, 13.584], [-0.204, -3.394, 15.666], [-2.273, -5.085, 15.611], [0.258, -6.691, 15.618], [-1.983, -8.298, 15.599], [0.196, -9.936, 15.674], [-2.388, -11.632, 15.615], [-0.269, -13.234, 15.609], [-2.684, -1.751, 15.596], [-0.093, -1.772, 17.959], [-2.376, -3.417, 17.954], [0.024, -5.053, 17.925], [-2.25, -6.678, 17.96], [0.082, -8.315, 17.96], [-2.287, -9.96, 17.954], [-0.033, -11.598, 17.926], [-2.414, -13.222, 17.96], [-0.006, -3.411, 20.335], [-2.332, -5.047, 20.335], [-0.006, -6.683, 20.335], [-2.332, -8.319, 20.335], [-0.006, -9.955, 20.335], [-2.332, -11.591, 20.335], [-0.006, -13.227, 20.335], [-2.332, -1.775, 20.335], [-0.006, -1.775, 22.666], [-2.332, -3.411, 22.666], [-0.006, -5.047, 22.666], [-2.332, -6.683, 22.666], [-0.006, -8.319, 22.666], [-2.332, -9.955, 22.666], [-0.006, -11.591, 22.666], [-2.332, -13.227, 22.666]]}, "structure_relaxed_by_DFT": {"cell_angstrom": [[-4.653, 0.0, 0.0], [0.0, -13.087, 0.0], [0.0, 0.0, 28.166]], "elements": ["Be", "Be", "Be", "O", "O", "O", "Be", "Be", "Be", "O", "O", "O", "Be", "Be", "Be", "Be", "Be", "Be", "O", "O", "O", "O", "O", "O", "Be", "Be", "Be", "O", "O", "O", "Be", "Be", "Be", "O", "O", "O", "Be", "Be", "Be", "Be", "Be", "Be", "O", "O", "O", "O", "O", "O", "Be", "Be", "Be", "Be", "Be", "Be", "O", "O", "O", "O", "O", "O", "Be", "Be", "Be", "O", "O", "O", "Be", "Be", "Be", "O", "O", "O", "Be", "Be", "Be", "Be", "Be", "Be", "O", "O", "O", "O", "O", "O", "Ta", "Ta", "Ta", "Ta", "Ta", "Ta", "Ta", "Ta", "Ta", "Ta", "Ta", "Ta", "Ta", "Ta", "Ta", "Ta", "Ta", "Ta", "Ta", "Ta", "Ta", "Ta", "Ta", "Ta", "Ta", "Ta", "Ta", "Ta", "Ta", "Ta", "Ta", "Ta"], "positions_angstrom": [[-1.718, -6.655, 5.68], [-1.718, -2.292, 5.68], [-1.718, -11.017, 5.68], [-1.571, -8.158, 5.5], [-1.571, -3.795, 5.5], [-1.571, -12.52, 5.5], [-2.934, -4.474, 5.682], [-2.934, -0.111, 5.682], [-2.934, -8.836, 5.682], [-3.082, -5.976, 5.502], [-3.082, -1.614, 5.502], [-3.082, -10.339, 5.502], [-0.76, -4.362, 6.768], [-0.76, 0.0, 6.768], [-0.76, -8.725, 6.768], [-3.893, -6.544, 6.768], [-3.893, -2.181, 6.768], [-3.893, -10.906, 6.768], [-0.779, -6.011, 6.8], [-0.779, -1.648, 6.8], [-0.779, -10.373, 6.8], [-3.874, -8.192, 6.801], [-3.874, -3.83, 6.801], [-3.874, -12.554, 6.801], [-1.554, -6.552, 8.177], [-1.554, -2.189, 8.177], [-1.554, -10.914, 8.177], [-1.545, -8.197, 8.163], [-1.545, -3.835, 8.163], [-1.545, -12.56, 8.163], [-3.098, -4.371, 8.178], [-3.098, -0.008, 8.178], [-3.098, -8.733, 8.178], [-3.108, -6.016, 8.164], [-3.108, -1.654, 8.164], [-3.108, -10.379, 8.164], [-0.776, -4.368, 9.509], [-0.776, -0.005, 9.509], [-0.776, -8.73, 9.509], [-3.878, -6.549, 9.509], [-3.878, -2.186, 9.509], [-3.878, -10.911, 9.509], [-0.776, -6.015, 9.509], [-0.776, -1.653, 9.509], [-0.776, -10.378, 9.509], [-3.878, -8.196, 9.509], [-3.878, -3.834, 9.509], [-3.878, -12.559, 9.509], [-3.091, -4.368, 10.843], [-3.088, -0.006, 10.852], [-3.129, -8.73, 10.849], [-1.566, -6.55, 10.852], [-1.525, -2.186, 10.848], [-1.563, -10.912, 10.843], [-3.116, -6.012, 10.87], [-3.07, -1.65, 10.835], [-3.114, -10.38, 10.865], [-1.583, -8.193, 10.835], [-1.539, -3.837, 10.865], [-1.538, -12.556, 10.87], [-3.912, -6.536, 12.232], [-3.812, -2.173, 12.191], [-3.899, -10.936, 12.22], [-3.964, -8.181, 12.184], [-3.869, -3.812, 12.184], [-3.858, -12.566, 12.219], [-0.755, -4.393, 12.22], [-0.742, 0.008, 12.232], [-0.842, -8.716, 12.191], [-0.797, -6.022, 12.219], [-0.689, -1.637, 12.184], [-0.785, -10.356, 12.184], [-3.088, -4.302, 13.465], [-3.007, -0.057, 13.513], [-3.222, -8.779, 13.46], [-1.648, -6.6, 13.514], [-1.432, -2.236, 13.459], [-1.566, -10.846, 13.466], [-3.118, -5.934, 13.558], [-2.915, -1.649, 13.441], [-3.158, -10.386, 13.54], [-1.738, -8.193, 13.442], [-1.496, -3.842, 13.539], [-1.538, -12.478, 13.558], [-0.216, -3.417, 15.647], [-2.276, -5.109, 15.634], [0.269, -6.737, 15.617], [-1.942, -8.334, 15.634], [0.213, -9.962, 15.648], [-2.381, -11.654, 15.634], [-0.272, -13.282, 15.616], [-2.714, -1.79, 15.633], [-0.07, -1.802, 17.975], [-2.363, -3.448, 17.964], [0.02, -5.075, 17.932], [-2.263, -6.701, 17.971], [0.066, -8.346, 17.975], [-2.294, -9.992, 17.964], [-0.024, -11.619, 17.932], [-2.395, -13.245, 17.971], [-0.002, -3.435, 20.283], [-2.329, -5.071, 20.283], [-0.002, -6.707, 20.283], [-2.329, -8.343, 20.283], [-0.002, -9.979, 20.283], [-2.329, -11.615, 20.283], [-0.002, -13.251, 20.283], [-2.329, -1.799, 20.283], [-0.002, -1.799, 22.614], [-2.329, -3.435, 22.614], [-0.002, -5.071, 22.614], [-2.329, -6.707, 22.614], [-0.002, -8.343, 22.614], [-2.329, -9.979, 22.614], [-0.002, -11.615, 22.614], [-2.329, -13.251, 22.614]]}, "run_times": ["search of a film's placings with PET-MAD (116 atoms): 65 s on 16 vCPUs (AMD EPYC).", "r²SCAN+rVV10 relaxation of a slab, 5 runs (32 to 116 atoms): 28 to 177 s each on 16 vCPUs (AMD EPYC).", "r²SCAN+rVV10 levels of a slab (116 atoms): 42 s on 16 vCPUs (AMD EPYC)."]}